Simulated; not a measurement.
{"formula": "CoRu2B2", "space_group": "P4/mbm", "property": "electric field gradients and quadrupole couplings", "method": {"name": "r²SCAN", "program": "dft", "known_error": "In our tests on 74 crystals, none a known magnet or with a U, 83 quadrupole couplings lay typically 10% from the measured ones, but small ones can be far off, and in four salts with nearly degenerate d orbitals Fe's Mössbauer splittings were mostly 1.6 to 3 times too large."}, "notes": ["The gradients are for atoms at rest. Vzz is the tensor's principal value of largest size. A coupling is the size of eQVzz/h, for the isotope's tabulated quadrupole moment Q (Stone, IAEA, INDC(NDS)-0833, 2021).", "The gradients are those of the magnetic state, whose order, uneven filling of the orbitals or slight distortion can give a site a gradient or an asymmetry that the structure's symmetry forbids. Where it makes a site's atoms differ, the largest is given. An NQR line leaves out the hyperfine field of that order, which would split it.", "The remaining notes are on the crystal's structure and ground state.", "r²SCAN puts the magnetic metals Cr, Fe and Co too low in energy beside many of their compounds, so one that has been made can seem unstable, most of all where that element is among its competing phases.", "r²SCAN can give a metal moments that are too large, or that the real one lacks, and can choose the wrong order."], "caution": "Some of these results are doubtful; see the notes after them.", "values": {"sites": {"Co": {"Vzz_1e21_V_per_m2": -1.38, "asymmetry": 0.0, "isotope": "59Co", "quadrupole_coupling_size_MHz": 14.0, "highest_NQR_line_MHz": 3.0}, "Ru": {"Vzz_1e21_V_per_m2": -3.76, "asymmetry": 0.28, "isotope": "101Ru", "quadrupole_coupling_size_MHz": 41.8, "highest_NQR_line_MHz": 12.3}, "B": {"Vzz_1e21_V_per_m2": -0.23, "asymmetry": 0.74, "Vzz_axis": "along c", "isotope": "11B", "quadrupole_coupling_size_MHz": 0.228, "highest_NQR_line_MHz": 0.124}}}, "structure": {"cell": {"a": 5.317, "c": 3.405}, "sites": [["Co", "2a", 0, 0, 0], ["Ru", "4h", 0.1784, 0.6784, 0.5], ["B", "4g", 0.3767, 0.8767, 0]], "relaxed_in": "r²SCAN", "starting_structure": "a calculated one from the Alexandria database"}, "ground_state": {"method": "r²SCAN", "program": "dft", "energy_above_hull_meV_per_atom": 103, "magnetic_order": "antiferromagnetic"}, "notes_on_the_results": {"notes": ["By Löwdin's projections, B's p orbital along the axis of Vzz holds 0.93 electrons, and the two across it 0.84 each on average. These counts move charge from anions to cations, so they compare only between sites with like neighbours, and to about 0.03 electron. In our tests an imbalance of under 0.2 electron followed the gradient poorly.", "At Co and Ru, a coarser mesh of k-points may change the gradient by up to a quarter, or by 0.04 × 10²¹ V/m² where it is small."]}, "run_times": {"this_property": ["r²SCAN single point with electric field gradients, 2 runs (20 atoms, spin-polarised): 23 s (490 k-points) and 40 s (972 k-points) on 16 vCPUs (AMD EPYC).", "r²SCAN single point (20 atoms, 490 k-points, spin-polarised): 21 s on 16 vCPUs (AMD EPYC).", "Together these used 22 vCPU-minutes."]}}